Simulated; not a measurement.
{"formula": "HfTi2AuN", "space_group": "P4/mmm", "property": "altermagnetism and spin splitting", "method": {"name": "r²SCAN", "program": "dft", "known_error": "Its classing of a given order agreed with a second analysis for all 137 antiferromagnets in our tests, so it is as sure as the calculated order and structure."}, "notes": ["The values leave out spin–orbit coupling.", "The remaining notes are on the crystal's structure and ground state.", "r²SCAN can give a metal moments that are too large, or that the real one lacks, and can choose the wrong order."], "structure": {"cell": {"a": 4.118, "c": 4.417}, "sites": [["Hf", "1a", 0, 0, 0], ["Ti", "2e", 0, 0.5, 0.5], ["Au", "1c", 0.5, 0.5, 0], ["N", "1b", 0, 0, 0.5]], "relaxed_in": "r²SCAN", "starting_structure": "a calculated one from the Alexandria database"}, "values": {"is_altermagnet": false, "largest_spin_moment_within_a_sphere_μB": 0.38, "best_other_order_less_best_altermagnet_meV_per_magnetic_atom": -36}, "ground_state": {"method": "r²SCAN", "program": "dft", "energy_above_hull_meV_per_atom": 16, "magnetic_order": "antiferromagnetic"}, "notes_on_the_results": {"notes": ["In the calculated order, spins are parallel out to 4.12 Å, and opposed in all of the Ti–Ti pairs at 4.42 Å and in all at 5.29 Å. The real crystal's pattern can be another.", "It isn't an altermagnet, since a translation takes one spin's atoms to the other's, which makes the two spins' bands the same at every k-point. Of the orders that were searched, the best altermagnet lies 36 meV per Ti higher. That compares the best order of each sort on the structure and k-points of the search's rougher runs, and so leaves out what each gains by relaxing."]}}